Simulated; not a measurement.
{"formula": "YMn4B", "space_group": "P6/mmm", "property": "plasma frequency and Fermi velocity", "method": {"name": "r²SCAN", "program": "The DFT code and BoltzTraP2 26.3.1", "known_error": "In our tests on 28 metals, its plasma frequencies missed the measured ones by 13% in the median and were mostly too high, most of all in the magnets Fe and FeSn, at 1.7 and 2.6 times the measured."}, "notes": ["BoltzTraP2 interpolated the bands from 100 irreducible k-points. The sums over the Fermi surface are at 300 K, without spin–orbit coupling. The plasma frequency is Drude's, unscreened. All electrons are taken to have one mean free path λ, which isn't calculated. Correlations that make electrons heavier are left out.", "These are the figures of the magnetic order that is given, and can change much with that order.", "The remaining notes are on the crystal's structure and ground state.", "r²SCAN can give a metal moments that are too large, or that the real one lacks, and can choose the wrong order.", "r²SCAN's large moments on Mn made several metals' volumes over 5% too large in our tests."], "values": {"plasma_frequency_eV": 2.48, "rms_fermi_velocity_1e5_m_per_s": 1.99, "resistivity_times_mean_free_path_1e-16_ohm_m2": 21.2, "lowest_plasma_frequency_eV": 1.3, "highest_plasma_frequency_eV": 2.9, "resistivity_times_mean_free_path_along_best_axis_1e-16_ohm_m2": 16.8, "resistivity_times_mean_free_path_along_worst_axis_1e-16_ohm_m2": 43.7, "spin_polarisation_of_current_percent": 53}, "structure": {"cell": {"a": 5.316, "c": 7.171}, "sites": [["Y", "1a", 0, 0, 0], ["Y", "1b", 0, 0, 0.5], ["Mn", "2c", "1/3", "2/3", 0], ["Mn", "6i", 0.5, 0, 0.2929], ["B", "2d", "1/3", "2/3", 0.5]], "relaxed_in": "r²SCAN", "starting_structure": "a calculated one from the Alexandria database"}, "ground_state": {"method": "r²SCAN", "program": "dft", "energy_above_hull_meV_per_atom": 79, "magnetic_order": "ferrimagnetic"}, "notes_on_the_results": {"notes": ["The plasma frequency is 2.90 eV in the ab plane and 1.30 along c, with a root mean square of 2.48.", "The resistivity times λ is 16.8 × 10⁻¹⁶ Ω m² in the ab plane and 43.7 along c, with a harmonic mean of 21.2.", "The mean plasma frequency is 2.17 eV for the majority spin and 1.20 eV for the minority spin, which add in squares. In these sums the two spins have 0.19 and 0.69 states per eV and atom, with root-mean-square velocities of 3.77 and 1.09 × 10⁵ m/s. With one relaxation time, the current's spin polarisation is 53%, in favour of the majority spin."]}, "run_times": {"this_property": ["r²SCAN single point with band energies, 3 runs (12 atoms, 700 k-points, spin-polarised): from 12 s (bands at 48 k-points) to 29 s (bands at 320 k-points) on 16 vCPUs (AMD EPYC), summing to 61 s.", "BoltzTraP2, band interpolation and Boltzmann transport, 2 runs (12 atoms, 15 bands): 4 s (48 irreducible k-points) and 5 s (100 irreducible k-points) on 4 vCPUs (Intel Xeon).", "Together these used 17 vCPU-minutes."]}}